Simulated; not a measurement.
{"material": "amorphous SiO₂/largely crystalline HfO₂ with an oxide layer of 75% Be and 25% Ta", "family": "dipole layers between amorphous silica and largely crystalline hafnia", "design": {"dopant": "Be", "codopant": "Ta", "share": 25}, "added_cations_1e14_per_cm2": {"Be": 5.44, "Ta": 1.81}, "method": "Learned potentials made this structure. NEP89 quenched the two films, and PET-MAD relaxed them, and then, with every mass set to 25 u, melted the middle of the stack at 5000 K, held it at 3200 K for 4.5 ps, cooled it to 1400 K in 9 ps and then to 100 K, and relaxed it. r²SCAN at 500 eV (PAW, Γ point, dipole correction) then relaxed it for up to 12 steps, towards 0.12 eV/Å. Atoms tagged 0 stayed where the potentials put them, and those tagged 2 moved as one body. The undoped stacks' and crystalline oxides' values were calculated beforehand in the DFT code, with the same PAW files. A threshold shift is the vacuum step of a blank, which is the same stack with a layer of HfO₂, less this stack's.", "check_against_measurements": "This method missed its check: for six elements, differences between mean shifts were 0.32 V off, where 0.25 was allowed and predicting no change gives 0.44. That supports a large change's direction, and not its size. The other quantities are unchecked. No measured shift was compared for Be.", "limits": "There is no silicon channel, gate metal or fixed charge, and the layer was put at the interface by hand. The potentials have no explicit long-range electrostatics. PET-MAD's energies favour large dipoles more than r²SCAN's do, so it probably exaggerates differences between layers. The slab's free faces can set its gap. The melt's height is fixed by an assumed volume for each oxide, which the added thickness mostly repeats.", "note": "This is one small glass. Its step scatters from glass to glass by 0.6 to 1.2 V, depending on the layer, so only the mean of many is a prediction. A state's shares are as the DFT code divides it among the atoms, and another division would give other shares.", "zero_of_the_shifts": "The blank only adds HfO₂ to HfO₂, which should shift nothing, yet its vacuum step lies 0.26 ± 0.05 V from that of the stack with no layer, for an unknown cause. So the zero of these shifts is unsure by about that much, and those from the blank were mostly more negative than the measured ones.", "threshold_shift_of_all_cells_V": {"mean": 0.172, "standard_error": 0.075, "cells": 128, "mean_from_the_stack_with_no_layer": 0.437}, "r2SCAN": {"vacuum_step_hafnia_less_silica_eV": -1.185, "slab_gap_eV": 4.039, "highest_filled_state_shares": {"O": 0.95, "Si": 0.02, "Hf": 0.01, "Be": 0.02, "Ta": 0.01}, "lowest_empty_state_shares": {"O": 0.37, "Si": 0.0, "Hf": 0.12, "Be": 0.0, "Ta": 0.51}, "threshold_shift_V": 0.209, "largest_force_left_eV_per_angstrom": 0.055, "dopants": {"Be": {"effective_coordination_number": 2.89, "oxygen_bond_angstrom": 1.549, "share_of_its_oxygens_on_Si": 0.62, "share_of_its_oxygens_on_Hf": 0.31}, "Ta": {"effective_coordination_number": 5.02, "oxygen_bond_angstrom": 1.934, "share_of_its_oxygens_on_Si": 0.18, "share_of_its_oxygens_on_Hf": 0.64}}, "Si_O_Si_bridges": 40, "oxygens_on_one_Si": 15, "O_O_bonds": 0}, "structure_from_the_learned_potentials": {"cell_angstrom": [10.5, 10.5, 28.0], "elements": "O O O O O O Si O Si Si Si O O O O O Si Si Si O O O O O O Si Si Si O O O Si O O O O Si O O O O Si O O O O Si Si O O Si Si O O Si O O O O O Si Si Si Si O O O Si O O O Si O O Hf O O Hf O Hf O O O Hf O Hf O O O O Hf O Hf Hf Hf Hf O O O O O O Hf O O O Hf O Hf O O O O Hf O O Hf Hf O O O Hf O O Hf O Hf O O O Hf Hf O O O Hf Hf O O O O Hf O O O O Be O O O O O Be O O Be Ta Be Be Be O Ta O", "tags": "1011100110110100010100100110001000010111100100001000111100111110010101012111221222212211122121112112112221111211222212122112211221112212211122211111111111111111111", "positions_angstrom": [[8.186, 2.548, 9.851], [5.072, 6.774, 6.367], [2.677, 3.753, 10.1], [10.118, 5.773, 13.081], [4.186, 5.876, 10.736], [7.881, 7.636, 6.03], [1.552, 8.604, 6.372], [8.473, 8.613, 13.108], [3.476, 5.012, 9.648], [4.148, 9.952, 6.204], [10.092, 8.672, 13.117], [3.41, 5.033, 15.458], [2.979, 3.093, 6.274], [4.695, 1.013, 12.728], [3.766, 5.393, 8.097], [9.77, 1.144, 8.461], [4.413, 2.364, 6.505], [7.203, 7.904, 12.394], [8.202, 1.289, 8.865], [8.564, 3.994, 11.849], [1.189, 4.68, 7.856], [5.832, 3.13, 6.197], [2.156, 1.812, 12.223], [2.469, 7.542, 7.236], [9.342, 5.638, 5.308], [4.631, 4.704, 14.478], [3.392, 0.667, 11.838], [9.357, 4.074, 5.755], [6.7, 7.83, 8.221], [0.802, 9.751, 7.236], [0.951, 6.877, 9.62], [0.252, 5.694, 8.717], [4.373, 0.968, 5.657], [9.897, 6.681, 7.716], [2.63, 5.498, 5.774], [6.907, 8.303, 10.848], [3.447, 0.871, 8.658], [0.232, 2.767, 10.777], [0.738, 9.707, 9.724], [7.528, 6.316, 12.502], [2.427, 5.469, 12.771], [7.42, 2.819, 6.477], [1.883, 1.278, 8.475], [4.715, 3.415, 13.543], [0.444, 3.66, 5.667], [4.423, 2.023, 8.094], [1.805, 4.212, 6.399], [0.62, 0.262, 8.475], [10.386, 10.27, 13.168], [3.784, 10.035, 7.797], [9.432, 7.019, 6.176], [6.34, 7.835, 6.644], [7.566, 10.339, 9.322], [9.718, 4.846, 9.62], [7.546, 8.688, 9.421], [5.847, 4.636, 15.595], [8.34, 2.939, 5.069], [7.462, 1.465, 7.41], [5.855, 8.336, 13.173], [3.721, 0.783, 10.247], [5.477, 1.952, 13.808], [8.64, 5.225, 12.937], [4.854, 7.616, 14.219], [3.541, 6.37, 6.822], [8.438, 3.956, 7.153], [9.105, 8.243, 9.52], [2.795, 9.296, 5.499], [9.366, 3.516, 10.501], [5.598, 9.187, 6.079], [0.139, 8.131, 11.699], [0.24, 7.899, 5.633], [0.123, 8.248, 10.112], [7.816, 3.111, 20.913], [8.958, 1.297, 19.299], [1.267, 6.096, 14.182], [3.557, 3.022, 17.27], [7.815, 10.112, 20.913], [3.977, 1.357, 21.41], [9.828, 3.042, 17.593], [1.312, 6.606, 22.505], [7.859, 1.359, 22.87], [10.344, 6.608, 21.111], [10.343, 3.108, 21.113], [7.946, 3.14, 18.57], [2.606, 4.857, 22.881], [1.312, 3.106, 22.506], [3.765, 8.42, 19.304], [5.178, 1.549, 15.373], [8.058, 4.599, 16.961], [7.859, 4.858, 22.868], [6.566, 3.106, 22.5], [5.702, 10.28, 17.992], [9.229, 4.857, 21.397], [2.392, 3.052, 18.848], [4.575, 4.892, 17.314], [7.615, 10.214, 18.703], [0.166, 1.357, 22.926], [0.486, 4.82, 15.468], [3.479, 9.783, 17.019], [5.42, 1.356, 22.931], [8.888, 4.946, 19.298], [9.006, 6.968, 17.189], [1.312, 10.106, 22.506], [0.165, 4.858, 22.927], [2.566, 6.61, 20.924], [5.93, 3.407, 18.197], [10.141, 5.047, 17.156], [9.133, 8.345, 19.296], [5.225, 1.631, 17.331], [10.342, 10.106, 21.114], [0.567, 1.57, 15.606], [2.206, 10.425, 14.588], [5.09, 10.106, 21.118], [6.566, 6.605, 22.499], [2.607, 1.36, 22.882], [5.419, 8.355, 22.931], [5.034, 8.264, 17.614], [9.229, 1.357, 21.398], [3.761, 1.306, 19.23], [2.564, 3.111, 20.922], [7.817, 6.61, 20.912], [7.726, 6.6, 18.728], [5.948, 6.211, 18.02], [2.607, 8.359, 22.879], [3.979, 8.356, 21.408], [9.053, 9.891, 17.258], [2.256, 6.551, 18.828], [5.419, 4.856, 22.93], [7.858, 8.358, 22.867], [1.205, 4.727, 18.562], [2.505, 10.082, 18.782], [10.24, 1.136, 17.32], [0.165, 8.355, 22.928], [5.09, 3.106, 21.118], [3.29, 7.991, 14.159], [6.566, 10.105, 22.5], [9.23, 8.356, 21.397], [0.428, 7.977, 14.304], [0.906, 6.86, 17.237], [6.727, 8.362, 18.808], [5.091, 6.606, 21.116], [3.977, 4.856, 21.409], [2.564, 10.113, 20.923], [3.639, 4.843, 19.261], [2.824, 9.73, 12.176], [8.124, 4.359, 14.232], [8.307, 2.827, 13.474], [7.346, 1.487, 17.483], [1.264, 1.326, 18.634], [4.851, 6.045, 13.506], [1.03, 9.813, 17.049], [1.198, 8.414, 19.147], [2.727, 9.328, 13.622], [3.571, 6.72, 17.41], [7.038, 2.019, 13.536], [1.705, 2.874, 11.006], [0.766, 1.275, 13.741], [2.292, 9.968, 16.024], [7.394, 4.534, 15.588], [3.752, 5.84, 12.223], [9.813, 2.329, 13.47], [10.316, 8.365, 17.756], [5.452, 7.772, 15.697]]}, "structure_after_r2SCAN": {"cell_angstrom": [10.5, 10.5, 28.0], "elements": "O O O O O O Si O Si Si Si O O O O O Si Si Si O O O O O O Si Si Si O O O Si O O O O Si O O O O Si O O O O Si Si O O Si Si O O Si O O O O O Si Si Si Si O O O Si O O O Si O O Hf O O Hf O Hf O O O Hf O Hf O O O O Hf O Hf Hf Hf Hf O O O O O O Hf O O O Hf O Hf O O O O Hf O O Hf Hf O O O Hf O O Hf O Hf O O O Hf Hf O O O Hf Hf O O O O Hf O O O O Be O O O O O Be O O Be Ta Be Be Be O Ta O", "tags": "1011100110110100010100100110001000010111100100001000111100111110010101012111221222212211122121112112112221111211222212122112211221112212211122211111111111111111111", "positions_angstrom": [[8.178, 2.549, 9.845], [5.072, 6.774, 6.367], [2.687, 3.734, 10.079], [10.02, 5.867, 13.013], [4.105, 5.944, 10.701], [7.881, 7.636, 6.03], [1.552, 8.604, 6.372], [8.366, 8.63, 13.077], [3.464, 5.008, 9.635], [4.148, 9.952, 6.204], [9.986, 8.702, 13.107], [3.299, 5.021, 15.303], [2.979, 3.093, 6.274], [4.663, 0.962, 12.687], [3.766, 5.393, 8.097], [9.77, 1.144, 8.461], [4.413, 2.364, 6.505], [7.102, 7.926, 12.351], [8.202, 1.289, 8.865], [8.522, 4.037, 11.799], [1.189, 4.68, 7.856], [5.832, 3.13, 6.197], [2.136, 1.79, 12.153], [2.469, 7.542, 7.236], [9.342, 5.638, 5.308], [4.528, 4.699, 14.333], [3.362, 0.638, 11.795], [9.357, 4.074, 5.755], [6.7, 7.83, 8.221], [0.802, 9.751, 7.236], [0.928, 6.881, 9.632], [0.252, 5.694, 8.717], [4.373, 0.968, 5.657], [9.897, 6.681, 7.716], [2.63, 5.498, 5.774], [6.849, 8.325, 10.808], [3.447, 0.871, 8.658], [0.22, 2.795, 10.762], [0.718, 9.709, 9.724], [7.414, 6.336, 12.459], [2.289, 5.469, 12.666], [7.42, 2.819, 6.477], [1.883, 1.278, 8.475], [4.638, 3.416, 13.392], [0.444, 3.66, 5.667], [4.423, 2.023, 8.094], [1.805, 4.212, 6.399], [0.62, 0.262, 8.475], [10.27, 10.306, 13.114], [3.784, 10.035, 7.797], [9.432, 7.019, 6.176], [6.34, 7.835, 6.644], [7.57, 10.34, 9.309], [9.695, 4.853, 9.59], [7.537, 8.695, 9.408], [5.739, 4.644, 15.448], [8.34, 2.939, 5.069], [7.462, 1.465, 7.41], [5.726, 8.36, 13.081], [3.748, 0.781, 10.227], [5.424, 1.973, 13.705], [8.563, 5.278, 12.877], [4.727, 7.607, 14.103], [3.541, 6.37, 6.822], [8.438, 3.956, 7.153], [9.086, 8.234, 9.526], [2.795, 9.296, 5.499], [9.351, 3.532, 10.478], [5.598, 9.187, 6.079], [0.094, 8.163, 11.711], [0.24, 7.899, 5.633], [0.102, 8.252, 10.121], [7.702, 3.111, 20.741], [8.866, 1.291, 19.125], [1.193, 6.136, 14.11], [3.443, 3.024, 17.113], [7.702, 10.112, 20.742], [3.864, 1.357, 21.238], [9.687, 3.045, 17.411], [1.198, 6.606, 22.333], [7.746, 1.359, 22.698], [10.23, 6.608, 20.94], [10.229, 3.108, 20.942], [7.826, 3.146, 18.428], [2.493, 4.857, 22.71], [1.198, 3.106, 22.334], [3.641, 8.417, 19.14], [5.113, 1.594, 15.261], [7.916, 4.638, 16.853], [7.745, 4.859, 22.696], [6.453, 3.106, 22.328], [5.598, 10.261, 17.826], [9.116, 4.857, 21.226], [2.272, 3.058, 18.684], [4.464, 4.894, 17.167], [7.507, 10.205, 18.538], [0.052, 1.357, 22.754], [0.394, 4.814, 15.324], [3.362, 9.771, 16.864], [5.306, 1.356, 22.759], [8.795, 4.948, 19.137], [8.892, 6.974, 17.006], [1.199, 10.106, 22.334], [0.052, 4.858, 22.756], [2.452, 6.61, 20.752], [5.815, 3.415, 18.06], [10.027, 5.042, 17.0], [9.032, 8.341, 19.116], [5.107, 1.63, 17.217], [10.228, 10.106, 20.943], [0.512, 1.597, 15.497], [2.114, 10.418, 14.447], [4.976, 10.107, 20.946], [6.452, 6.606, 22.327], [2.493, 1.36, 22.711], [5.305, 8.356, 22.759], [4.92, 8.261, 17.486], [9.116, 1.357, 21.226], [3.659, 1.297, 19.054], [2.451, 3.111, 20.751], [7.703, 6.61, 20.741], [7.617, 6.589, 18.547], [5.817, 6.218, 17.888], [2.493, 8.359, 22.708], [3.865, 8.356, 21.237], [8.932, 9.895, 17.091], [2.136, 6.551, 18.663], [5.306, 4.856, 22.759], [7.745, 8.358, 22.696], [1.087, 4.716, 18.4], [2.38, 10.087, 18.622], [10.119, 1.143, 17.183], [0.051, 8.355, 22.756], [4.977, 3.106, 20.946], [3.148, 7.953, 14.046], [6.453, 10.105, 22.328], [9.116, 8.356, 21.226], [0.295, 8.019, 14.323], [0.796, 6.846, 17.076], [6.633, 8.352, 18.642], [4.977, 6.606, 20.945], [3.864, 4.856, 21.238], [2.451, 10.113, 20.752], [3.519, 4.843, 19.093], [2.792, 9.688, 12.064], [8.068, 4.389, 14.161], [8.249, 2.88, 13.371], [7.217, 1.49, 17.361], [1.148, 1.337, 18.486], [4.737, 6.051, 13.384], [0.917, 9.829, 16.891], [1.079, 8.419, 18.969], [2.618, 9.304, 13.501], [3.443, 6.717, 17.248], [6.98, 2.068, 13.419], [1.699, 2.88, 10.976], [0.69, 1.308, 13.646], [2.172, 9.961, 15.884], [7.277, 4.561, 15.476], [3.612, 5.89, 12.152], [9.742, 2.363, 13.368], [10.201, 8.366, 17.57], [5.335, 7.749, 15.57]]}, "run_times": ["melt and quench of 2 cells with the learned potential PET-MAD, 64 runs (163 atoms): 3,108 to 7,064 s each on 4 vCPUs (AMD EPYC).", "r²SCAN relaxation, 128 runs (163 atoms): 104 to 1,560 s each on 16 vCPUs (AMD EPYC, Intel Xeon).", "HSE06 single point, 4 runs (163 atoms): 369 to 661 s each on 16 vCPUs (AMD EPYC, Intel Xeon)."]}